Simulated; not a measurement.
{"formula": "Y4SbP2", "space_group": "Cmcm", "property": "magnetic moments under pressure", "method": {"name": "r²SCAN+rVV10, from cells of slightly less and more volume with the shape and atoms relaxed, at 0 K", "program": "dft", "known_error": "In our tests of r²SCAN on three strongly magnetic metals, the net moment's fall with pressure was within 12% of the measured one in two of them, but three times too small in YFe₂, and in 29 crystals whose d ln m/d ln V was 1 or more, another meta-GGA found no magnetic order in half, and typically differed by a factor of two in the rest."}, "notes": ["The values leave out spin–orbit coupling."], "caution": "The crystal's structure or ground state is in some doubt; see the notes after the results.", "values": {"log_moment_slope_with_log_volume": 0.0, "hydrostatic_bulk_modulus_GPa": 77.9}, "structure": {"cell": {"a": 4.079, "b": 13.169, "c": 13.429}, "sites": [["Y", "4a", 0, 0, 0], ["Y", "4c", 0, 0.4381, 0.25], ["Y", "8f", 0, 0.2652, 0.6162], ["Sb", "4c", 0, 0.1088, 0.25], ["P", "8f", 0, 0.3663, 0.06]], "relaxed_in": "r²SCAN+rVV10", "starting_structure": "a calculated one from the Alexandria database"}, "ground_state": {"method": "r²SCAN+rVV10", "program": "dft", "energy_above_hull_meV_per_atom": 21, "magnetic_order": "antiferromagnetic"}, "notes_on_the_results": {"notes": ["With 2% less and more volume (steps of 0.02 in ln V), and the shape and atoms relaxed, in the same magnetic order, the pressure changes by +1.62 and −1.50 GPa, which is a bulk modulus of 77.9 GPa. Each 1% of volume changes a by 0.30%, b by 0.35% and c by 0.35%.", "The integral of the spin density's size, which is 0.11 μB per atom, changes by −0.06% when squeezed and by −0.05% when stretched, so d ln m/d ln V is 0.00.", "The remaining notes are on the crystal's structure and ground state.", "Only some starts reach its moments, and DFT often gives such a metal moments that the real one lacks, so this one's may not be real."]}, "run_times": {"this_property": ["r²SCAN+rVV10 relaxation in a fixed cell, 6 runs (28 atoms, 126 k-points, spin-polarised): from 75 s (1 step) to 5.8 min (4 steps) on 16 vCPUs, summing to 20 min."]}}